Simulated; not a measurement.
{"material": "amorphous SiO₂/largely crystalline HfO₂ with an oxide layer of 75% W and 25% Ce", "family": "dipole layers between amorphous silica and largely crystalline hafnia", "design": {"dopant": "W", "codopant": "Ce", "share": 25}, "added_cations_1e14_per_cm2": {"Ce": 1.81, "W": 5.44}, "method": "Learned potentials made this structure. NEP89 quenched the two films, and PET-MAD relaxed them, and then, with every mass set to 25 u, melted the middle of the stack at 5000 K, held it at 3200 K for 4.5 ps, cooled it to 1400 K in 9 ps and then to 100 K, and relaxed it. r²SCAN at 500 eV (PAW, Γ point, dipole correction) then relaxed it for up to 12 steps, towards 0.12 eV/Å. Atoms tagged 0 stayed where the potentials put them, and those tagged 2 moved as one body. The undoped stacks' and crystalline oxides' values were calculated beforehand in the DFT code, with the same PAW files. A threshold shift is the vacuum step of a blank, which is the same stack with a layer of HfO₂, less this stack's.", "check_against_measurements": "This method missed its check: for six elements, differences between mean shifts were 0.32 V off, where 0.25 was allowed and predicting no change gives 0.44. That supports a large change's direction, and not its size. The other quantities are unchecked. No measured shift was compared for Ce. No measured shift was compared for W.", "limits": "There is no silicon channel, gate metal or fixed charge, and the layer was put at the interface by hand. The potentials have no explicit long-range electrostatics. PET-MAD's energies favour large dipoles more than r²SCAN's do, so it probably exaggerates differences between layers. The slab's free faces can set its gap. The melt's height is fixed by an assumed volume for each oxide, which the added thickness mostly repeats.", "note": "This is one small glass. Its step scatters from glass to glass by 0.6 to 1.2 V, depending on the layer, so only the mean of many is a prediction. A state's shares are as the DFT code divides it among the atoms, and another division would give other shares.", "zero_of_the_shifts": "The blank only adds HfO₂ to HfO₂, which should shift nothing, yet its vacuum step lies 0.26 ± 0.05 V from that of the stack with no layer, for an unknown cause. So the zero of these shifts is unsure by about that much, and those from the blank were mostly more negative than the measured ones.", "threshold_shift_of_all_cells_V": {"mean": -0.38, "standard_error": 0.066, "cells": 123, "mean_from_the_stack_with_no_layer": -0.108}, "r2SCAN": {"vacuum_step_hafnia_less_silica_eV": -1.056, "slab_gap_eV": 1.34, "highest_filled_state_shares": {"O": 0.95, "Si": 0.0, "Hf": 0.05, "W": 0.0, "Ce": 0.0}, "lowest_empty_state_shares": {"O": 0.04, "Si": 0.0, "Hf": 0.0, "W": 0.0, "Ce": 0.96}, "threshold_shift_V": -0.799, "largest_force_left_eV_per_angstrom": 0.112, "dopants": {"Ce": {"effective_coordination_number": 4.0, "oxygen_bond_angstrom": 2.149, "share_of_its_oxygens_on_Si": 0.22, "share_of_its_oxygens_on_Hf": 0.33}, "W": {"effective_coordination_number": 4.35, "oxygen_bond_angstrom": 1.821, "share_of_its_oxygens_on_Si": 0.04, "share_of_its_oxygens_on_Hf": 0.58}}, "Si_O_Si_bridges": 46, "oxygens_on_one_Si": 4, "O_O_bonds": 0}, "structure_from_the_learned_potentials": {"cell_angstrom": [10.5, 10.5, 31.0], "elements": "O O O O O O O O O O Si O O Si O Si O Si Si Si O O Si O Si Si O O O O O O O O O Si Si Si Si O O O O Si Si Si Si O O O O O O Si O Si Si Si O Si Si O O O Si O O O O O O O Hf O O Hf O O O Hf Hf O Hf O Hf Hf Hf Hf O Hf O O Hf O O O Hf Hf Hf O O O O O O O O O O O O Hf Hf O Hf Hf O O O Hf O O Hf O O O O O Hf O O O O O O Hf O O Hf O O O O Hf O O O O W O O O W O Ce W W O O W O O O O O O O O Ce O W O O O", "tags": "000000101001100110010111001110000001011111110011010100101011101010111111111211222211112211212122112222211112221211221211111121212122122122112222111111111111111111111111111111", "positions_angstrom": [[5.554, 1.892, 6.451], [6.562, 4.452, 5.943], [10.26, 9.547, 7.889], [0.335, 1.472, 9.007], [4.855, 10.169, 7.816], [3.696, 0.195, 5.475], [9.667, 4.502, 11.828], [0.95, 10.071, 5.562], [1.349, 8.996, 12.709], [6.982, 8.707, 7.917], [5.445, 3.518, 6.746], [3.076, 7.15, 13.439], [4.974, 1.055, 11.505], [2.313, 3.588, 6.379], [0.058, 5.784, 8.154], [3.456, 7.315, 9.811], [2.116, 4.948, 12.679], [0.138, 5.9, 6.54], [1.889, 1.726, 8.611], [4.616, 7.644, 13.372], [4.656, 7.613, 8.721], [2.106, 6.996, 8.988], [1.772, 6.178, 13.665], [7.968, 3.741, 9.887], [2.177, 0.62, 5.935], [10.296, 10.442, 9.217], [7.142, 4.352, 12.328], [4.825, 1.764, 17.21], [8.522, 2.083, 11.812], [8.821, 9.131, 5.858], [3.919, 3.954, 6.288], [5.776, 3.847, 8.335], [0.394, 7.495, 6.19], [2.238, 0.575, 7.544], [6.264, 9.827, 5.675], [5.656, 10.088, 11.653], [7.304, 8.705, 6.303], [3.514, 1.66, 11.175], [0.916, 6.007, 9.463], [0.243, 6.674, 13.134], [8.908, 0.069, 10.071], [6.426, 5.771, 10.296], [3.137, 8.625, 10.744], [2.772, 4.689, 11.234], [7.601, 5.665, 6.386], [6.919, 4.729, 9.139], [8.556, 0.481, 11.621], [4.891, 9.115, 12.719], [7.612, 5.646, 8.008], [3.697, 5.962, 10.736], [9.173, 5.46, 5.939], [9.619, 10.43, 12.681], [2.057, 3.175, 7.927], [10.387, 9.056, 6.346], [0.892, 9.75, 10.186], [5.102, 0.3, 6.332], [6.824, 5.893, 11.874], [5.566, 8.991, 8.681], [1.572, 4.666, 10.132], [1.964, 9.617, 11.378], [8.34, 3.616, 11.474], [7.103, 7.134, 5.848], [5.624, 6.587, 12.673], [1.957, 2.213, 5.513], [9.776, 6.123, 11.923], [1.336, 4.87, 6.029], [5.795, 9.404, 10.203], [8.251, 6.708, 12.081], [3.51, 3.26, 11.477], [10.444, 6.691, 10.563], [3.102, 1.574, 9.632], [7.162, 10.342, 12.127], [3.094, 0.63, 21.404], [5.684, 3.005, 19.48], [8.557, 8.178, 18.061], [1.422, 7.191, 23.993], [6.065, 3.373, 14.916], [3.114, 1.637, 19.618], [8.422, 5.825, 25.468], [10.172, 4.526, 25.097], [4.924, 1.942, 23.996], [4.924, 5.822, 25.465], [10.189, 5.901, 21.284], [4.843, 1.829, 21.878], [10.254, 0.755, 21.273], [0.592, 4.131, 16.048], [6.67, 9.775, 25.095], [6.675, 4.529, 25.096], [8.444, 0.483, 17.958], [6.708, 2.369, 21.335], [6.671, 8.302, 23.703], [1.438, 1.85, 21.827], [1.421, 1.94, 23.997], [9.791, 5.34, 17.272], [1.421, 8.631, 25.518], [8.42, 0.573, 25.472], [6.699, 6.237, 21.218], [1.255, 8.507, 19.533], [10.17, 9.776, 25.096], [3.173, 3.052, 23.711], [10.172, 3.052, 23.709], [8.419, 8.632, 25.515], [4.926, 3.382, 25.522], [8.578, 1.807, 21.856], [1.498, 9.863, 21.034], [6.583, 8.136, 20.202], [4.946, 5.817, 19.799], [4.919, 0.573, 25.467], [10.172, 8.302, 23.706], [3.172, 8.303, 23.705], [1.405, 6.756, 21.889], [8.422, 7.19, 23.99], [3.221, 5.956, 21.351], [1.854, 3.833, 17.68], [4.921, 7.191, 23.991], [3.173, 4.526, 25.098], [10.366, 7.091, 19.692], [1.423, 5.821, 25.466], [2.825, 4.228, 20.66], [7.74, 9.538, 19.358], [8.478, 6.855, 21.851], [2.898, 7.402, 19.944], [1.553, 3.182, 19.56], [5.799, 9.765, 18.14], [8.423, 3.383, 25.522], [6.796, 0.791, 20.021], [10.169, 5.773, 23.51], [4.36, 9.921, 20.383], [8.422, 1.94, 23.997], [0.055, 4.218, 20.423], [1.422, 3.38, 25.525], [3.165, 0.524, 23.511], [10.11, 0.141, 15.847], [3.172, 5.775, 23.511], [10.168, 0.524, 23.512], [4.727, 8.152, 19.367], [4.922, 8.63, 25.519], [6.669, 0.524, 23.511], [5.0, 1.013, 19.01], [4.91, 6.984, 21.925], [1.419, 0.572, 25.47], [6.674, 5.774, 23.508], [6.675, 3.053, 23.708], [3.171, 9.778, 25.096], [7.223, 5.889, 15.429], [2.49, 0.604, 11.865], [1.739, 9.013, 15.385], [3.168, 9.101, 18.205], [5.988, 4.636, 18.669], [1.471, 5.757, 15.172], [1.046, 7.565, 17.562], [4.866, 4.787, 17.294], [2.478, 9.917, 16.695], [7.332, 5.749, 19.124], [3.789, 3.066, 16.052], [9.844, 7.123, 17.327], [7.484, 4.205, 15.618], [5.506, 7.407, 17.557], [7.006, 4.29, 21.229], [10.091, 0.859, 17.5], [2.058, 3.19, 15.028], [7.296, 3.824, 17.405], [9.43, 9.695, 20.354], [0.155, 1.554, 19.406], [2.212, 1.146, 16.605], [0.882, 9.994, 18.035], [7.2, 9.205, 15.779], [9.178, 3.871, 15.009], [10.309, 9.139, 14.127], [10.113, 2.552, 17.023], [5.658, 8.743, 16.346], [9.613, 7.577, 15.631], [5.05, 7.728, 14.927], [4.232, 9.952, 15.988]]}, "structure_after_r2SCAN": {"cell_angstrom": [10.5, 10.5, 31.0], "elements": "O O O O O O O O O O Si O O Si O Si O Si Si Si O O Si O Si Si O O O O O O O O O Si Si Si Si O O O O Si Si Si Si O O O O O O Si O Si Si Si O Si Si O O O Si O O O O O O O Hf O O Hf O O O Hf Hf O Hf O Hf Hf Hf Hf O Hf O O Hf O O O Hf Hf Hf O O O O O O O O O O O O Hf Hf O Hf Hf O O O Hf O O Hf O O O O O Hf O O O O O O Hf O O Hf O O O O Hf O O O O W O O O W O Ce W W O O W O O O O O O O O Ce O W O O O", "tags": "000000101001100110010111001110000001011111110011010100101011101010111111111211222211112211212122112222211112221211221211111121212122122122112222111111111111111111111111111111", "positions_angstrom": [[5.554, 1.892, 6.451], [6.562, 4.452, 5.943], [10.26, 9.547, 7.889], [0.335, 1.472, 9.007], [4.855, 10.169, 7.816], [3.696, 0.195, 5.475], [9.725, 4.507, 11.832], [0.95, 10.071, 5.562], [1.405, 8.987, 12.711], [6.982, 8.707, 7.917], [5.445, 3.518, 6.746], [3.225, 7.206, 13.49], [4.992, 1.055, 11.492], [2.313, 3.588, 6.379], [0.058, 5.784, 8.154], [3.463, 7.32, 9.806], [2.226, 4.991, 12.688], [0.138, 5.9, 6.54], [1.889, 1.726, 8.611], [4.77, 7.671, 13.416], [4.656, 7.613, 8.721], [2.11, 7.007, 8.984], [1.912, 6.223, 13.676], [7.99, 3.744, 9.874], [2.177, 0.62, 5.935], [10.296, 10.442, 9.217], [7.196, 4.344, 12.308], [5.491, 1.682, 17.267], [8.613, 2.094, 11.805], [8.821, 9.131, 5.858], [3.919, 3.954, 6.288], [5.776, 3.847, 8.335], [0.394, 7.495, 6.19], [2.238, 0.575, 7.544], [6.264, 9.827, 5.675], [5.709, 10.105, 11.645], [7.304, 8.705, 6.303], [3.532, 1.659, 11.165], [0.929, 6.01, 9.464], [0.348, 6.648, 13.183], [8.935, 0.052, 10.107], [6.464, 5.78, 10.299], [3.166, 8.641, 10.733], [2.814, 4.702, 11.222], [7.601, 5.665, 6.386], [6.919, 4.729, 9.139], [8.621, 0.487, 11.66], [4.979, 9.132, 12.729], [7.612, 5.646, 8.008], [3.731, 5.973, 10.718], [9.173, 5.46, 5.939], [9.661, 10.436, 12.755], [2.057, 3.175, 7.927], [10.387, 9.056, 6.346], [0.908, 9.757, 10.186], [5.102, 0.3, 6.332], [6.899, 5.891, 11.87], [5.566, 8.991, 8.681], [1.596, 4.674, 10.137], [1.994, 9.621, 11.362], [8.4, 3.625, 11.456], [7.103, 7.134, 5.848], [5.706, 6.58, 12.675], [1.957, 2.213, 5.513], [9.86, 6.129, 11.973], [1.336, 4.87, 6.029], [5.826, 9.415, 10.198], [8.325, 6.698, 12.108], [3.534, 3.26, 11.442], [10.5, 6.7, 10.597], [3.098, 1.554, 9.631], [7.204, 10.387, 12.134], [3.868, 0.634, 21.534], [6.597, 2.764, 19.526], [9.358, 8.275, 18.216], [2.222, 7.253, 24.133], [6.812, 3.504, 15.224], [3.883, 1.653, 19.751], [9.221, 5.888, 25.609], [10.972, 4.588, 25.238], [5.724, 2.004, 24.136], [5.724, 5.885, 25.605], [11.013, 6.057, 21.378], [5.586, 1.82, 22.043], [11.002, 0.81, 21.439], [1.279, 4.187, 16.247], [7.47, 9.837, 25.235], [7.474, 4.592, 25.236], [9.067, 0.64, 18.255], [7.414, 2.266, 21.431], [7.47, 8.364, 23.843], [2.232, 1.908, 21.948], [2.221, 2.002, 24.137], [10.57, 5.473, 17.475], [2.22, 8.693, 25.658], [9.22, 0.635, 25.612], [7.449, 6.328, 21.406], [2.149, 8.608, 19.601], [10.97, 9.839, 25.236], [3.973, 3.114, 23.851], [10.972, 3.114, 23.85], [9.219, 8.694, 25.655], [5.725, 3.444, 25.662], [9.337, 1.919, 21.979], [2.212, 9.924, 21.135], [7.298, 8.137, 20.32], [5.778, 5.964, 19.938], [5.718, 0.635, 25.608], [10.972, 8.364, 23.846], [3.972, 8.366, 23.846], [2.229, 6.846, 22.019], [9.221, 7.252, 24.13], [4.027, 6.003, 21.479], [2.58, 3.878, 17.883], [5.721, 7.253, 24.131], [3.973, 4.588, 25.238], [11.221, 7.219, 19.751], [2.222, 5.884, 25.606], [3.697, 4.26, 20.781], [8.48, 9.541, 19.554], [9.27, 6.886, 21.987], [3.683, 7.39, 20.013], [2.342, 3.221, 19.783], [6.494, 9.68, 18.164], [9.222, 3.445, 25.662], [7.4, 0.607, 20.278], [10.969, 5.836, 23.65], [5.037, 9.877, 20.484], [9.222, 2.002, 24.138], [0.885, 4.342, 20.598], [2.221, 3.442, 25.665], [3.964, 0.586, 23.651], [10.55, 0.334, 16.02], [3.972, 5.837, 23.651], [10.967, 0.586, 23.652], [5.488, 8.127, 19.393], [5.721, 8.693, 25.659], [7.469, 0.587, 23.651], [5.696, 0.918, 19.059], [5.669, 7.059, 22.091], [2.219, 0.634, 25.61], [7.473, 5.837, 23.648], [7.474, 3.115, 23.848], [3.97, 9.84, 25.236], [7.937, 6.024, 15.688], [2.507, 0.606, 11.871], [2.174, 9.314, 15.386], [3.831, 9.252, 18.324], [6.881, 4.58, 19.079], [1.759, 5.846, 15.212], [1.895, 7.701, 17.589], [5.641, 4.65, 17.773], [3.045, 10.0, 16.756], [8.228, 5.756, 19.457], [4.519, 3.215, 16.381], [10.664, 7.249, 17.48], [8.22, 4.343, 15.902], [6.05, 7.349, 17.528], [7.297, 4.297, 21.203], [10.698, 0.975, 17.704], [2.849, 3.432, 15.247], [8.127, 3.962, 17.703], [10.031, 9.768, 20.685], [0.88, 1.622, 19.582], [2.832, 1.225, 16.692], [1.474, 10.073, 18.126], [7.73, 9.1, 15.685], [9.869, 3.954, 15.221], [10.576, 9.347, 14.283], [10.752, 2.676, 17.264], [6.192, 8.681, 16.322], [10.333, 7.724, 15.804], [5.39, 7.74, 14.925], [4.792, 9.938, 16.05]]}, "run_times": ["melt and quench of 2 cells with the learned potential PET-MAD, 64 runs (174 atoms): 2,205 to 5,605 s each on 4 vCPUs (AMD EPYC, Intel Xeon).", "r²SCAN relaxation, 128 runs (174 atoms): 479 to 16,549 s each on 16 vCPUs (AMD EPYC, Intel Xeon).", "HSE06 single point, 4 runs (174 atoms): 662 to 1,140 s each on 16 vCPUs (AMD EPYC, Intel Xeon)."]}